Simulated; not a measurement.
{"formula": "HgZn3Se4", "space_group": "Pmn2_1", "property": "point defect", "of": {"defect": "Se vacancy", "site": ["Se", "2a", 0, 0.161, 0.3953]}, "method": {"name": "DD-RSH-CAM supercell at one k-point, with the atoms held where r²SCAN+rVV10 left them after a search in PBEsol, and corrected for its size", "program": "VASP 6.6.1, with our DFT code for the band gap and the permittivities, and pydefect 0.10.1 for the correction", "known_error": "Seven anion vacancies' levels were 0.2 eV from measured ones on average."}, "notes": ["Only the nearest neighbours are listed, so longer bonds may be left out.", "The remaining notes are on the crystal's structure and ground state.", "Without spin–orbit coupling, a narrow gap in r²SCAN+rVV10 of a compound of Sb, Te, Hg or Tl can be too wide as well as too narrow."], "caution": "Some of these results are doubtful; see the notes after them.", "structure": {"cell": {"a": 8.127, "b": 7.031, "c": 6.69}, "sites": [["Hg", "2a", 0, 0.1651, 0], ["Zn", "2a", 0, 0.8261, 0.4948], ["Zn", "4b", 0.2495, 0.3357, 0.4927], ["Se", "2a", 0, 0.161, 0.3953], ["Se", "2a", 0, 0.8109, 0.86], ["Se", "4b", 0.2364, 0.6579, 0.3583]], "relaxed_in": "r²SCAN+rVV10", "starting_structure": "a calculated one from the Alexandria database"}, "values": {"host_band_gap_eV": 2.2, "stable_charges": [2, 0], "further_charges_may_be_stable": true, "transition_levels": [{"charges": "+2/0", "above_valence_band_eV": 1.01, "below_conduction_band_eV": 1.19}]}, "ground_state": {"method": "r²SCAN+rVV10", "program": "our DFT code", "energy_above_hull_meV_per_atom": 15, "magnetic_order": "none"}, "notes_on_the_results": {"notes": ["Charges from +2 to 0 were calculated, in a supercell of 48 atoms whose images lie 9.7 Å apart. There, at one mean-value k-point, away from Γ, VASP relaxed ten defect structures with PBEsol, and then, with r²SCAN+rVV10, the best at each charge that the defect held. A relaxation stops, often at its first step in the second functional, once it is predicted to gain under 4 meV more in the first or 8 meV in the second, and that gain is counted. One that runs out of steps may have up to 50 meV left. The size correction (after Kumagai and Oba) uses a static permittivity of 10.9 to 11.7 by axis. Of three sites it is on the one that is lowest at a charge of +2, by 0.03 and 0.06 eV in PBEsol. Its other charges were started only there, and on another site its levels may differ.", "VASP then ran DD-RSH-CAM on three of the defect's structures and on the perfect cell, with the atoms held. Those are the states that were stable in r²SCAN or might become so, and the hybrid hasn't tested any other charge. The valence-band top is the perfect cell's highest level, moved by r²SCAN's step from its k-point to the true top, and the gap of 2.2 eV is DD-RSH-CAM's by our DFT code. These values leave out spin–orbit coupling, which narrows the ground state's gap by 0.10 eV. DD-RSH-CAM's share of exact exchange falls from 100% at short range to 14% at long range, which is the inverse of the crystal's electronic permittivity, and is half way between at 0.4 Å.", "As the Fermi level rises through the gap, the defect's charge goes from +2 to 0. (+2/0) lies 1.01 eV above the valence-band top and 1.19 eV below the conduction-band bottom. It takes more than one electron at once, and there the charge +1 lies at most 1.01 eV higher (which is what a free hole adds to the charge of 0), so the size of any negative U isn't known. No negative state was found to be stable in the gap.", "Counting from the valence-band top, the study from r²SCAN+rVV10's energies, in HSE06's gap of 1.7 eV, has (+2/0) at 0.50 eV. That puts (+2/0) 1.19 eV below HSE06's conduction-band bottom.", "At a charge of +2, its 3 nearest Zn (at first 2.45 Å away) move about 0.65 Å outwards, and its nearest Hg (at first 2.64 Å away) moves about 0.6 Å outwards. At a charge of 0, one Hg atom nearby moves 1.8 Å towards the site, and then has 2 Zn at 2.83 to 2.97 Å and 2 Se at 3.29 Å.", "No run was made at a negative charge, since the search stops where PBEsol shows no level of the defect's own for more electrons, so such a state isn't ruled out."]}, "run_times": {"this_property": ["Our DFT code, r²SCAN DFPT permittivity and Born charges with their ground state (16 atoms, 72 k-points, 294-point k-mesh for the density and further k-points of its own for the field's response): 3.8 min on 16 vCPUs (AMD EPYC).", "Our DFT code, RPA@r²SCAN dielectric matrix at one q-point with its ground state (16 atoms, 2 k-points, 1,595 empty bands, 150 eV screening cutoff): 49 s on 16 vCPUs (AMD EPYC).", "Our DFT code, DD-RSH-CAM single point (16 atoms, 54 k-points): 3.8 min on 16 vCPUs (AMD EPYC).", "Our DFT code, r²SCAN single point, 2 runs (16 atoms): 26 s (36 k-points) and 62 s (96 k-points) on 4 vCPUs (Intel Xeon).", "Our DFT code, r²SCAN single point with band energies (16 atoms, 36 k-points, bands at 72 k-points): 19 s on 16 vCPUs (AMD EPYC).", "Our DFT code, r²SCAN single point with band energies, 2 runs (16 atoms): 12 s (36 k-points, bands at 5 k-points) and 51 s (54 k-points, bands at 4 k-points) on 4 vCPUs.", "Our DFT code, HSE06 single point (16 atoms, 54 k-points): 4.9 min on 16 vCPUs (AMD EPYC).", "Our DFT code, r²SCAN DFPT Γ-point phonons, permittivity and Born charges with their ground state (16 atoms, 72 k-points, 150-point k-mesh for the density and further k-points of its own for the field's response): 16 min on 4 vCPUs (Intel Xeon 6975P-C).", "pydefect, finite-size charge corrections, 13 runs: 2 to 3 s each on 4 vCPUs, summing to 30 s.", "Its runs, timed or not, include those on the perfect crystal, and the semilocal search for the defect's structures."]}}